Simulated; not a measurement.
{"series": "A molecule breaks one of a surface atom's bonds (the etchant: HF; the proton's relay: none; the surface: amorphous SiO₂ with 4.1 OH per nm²; the site: 1; the atom's end groups at first: F; the kind of bond: one to the solid; the earlier steps' gas: HF)", "what_changes": "the number of earlier steps on that atom", "about": "These values are gathered from the members' own records, and the series may have further members that aren't given here. A pair of members is compared in the methods that have both. The methods disagree on it if two put it in opposite orders, each by more than any stated margin, and it's otherwise too close to tell if one is within that margin. Signs are counted likewise. A percentage is null where the mean size is within the margin. Agreement between methods doesn't show that they're right.", "quantities": [{"quantity": "the barrier from the lowest earlier minimum on the surface to the saddle, in eV", "methods_and_checks": ["Plane-wave PAW DFT on slabs in the DFT code, with no zero-point terms. A learned potential proposed the structures, r²SCAN+rVV10 converged them, and any other method is a single point on those. Where 17 saddles from the same search were set against experiments, mostly for small molecules on silicon and metals, r²SCAN+rVV10's energy from the gas was off by 0.38 eV on average (70% of their mean size), and too low in 16. Against seven measured activation energies of eliminations from silanes, halodisilanes and germanes in the gas, r²SCAN+rVV10 with zero-point terms was off by 0.18 eV on average (8%), and missed our mark on the changes between like reactions (0.28 eV off, or about 100% of their mean size). On those molecules ωB97M-V (7%) and CCSD(T) (5%) met our marks. The highest step of one atom's removal didn't predict the measured activation energies of eight whole etches of Si and SiO₂, and missed our mark. Three of those, all by halogens or their atoms, had a stage for which no path to a stable product was found, and the other five were off by 0.8 eV on average (about 80%). RPBE has no dispersion term, so can put a state that dispersion binds, as it does a large adsorbed molecule, far too high. The methods' agreement is therefore also counted without it. A value “on a cluster” is a hybrid's on the slab, corrected to the named method on a cluster that is cut from it, and so isn't independent of that hybrid's."], "members": [{"member": "0, (*O)₃SiF, bond to *O (a back bond)", "note": "Its own record lists a doubt. It counts from a form of the surface 0.24 eV below the prepared one.", "r²SCAN+rVV10": 1.4, "CCSD(T) on a cluster": 1.5, "HSE06-D3(BJ)": 1.43, "rev-vdW-DF2": 1.32, "RPBE": 1.33, "ωB97M-V": 1.42}, {"member": "1, (*O)₂SiF₂, bond to *O (a back bond)", "note": "Its own record lists a doubt.", "r²SCAN+rVV10": 1.34, "CCSD(T) on a cluster": 1.53, "HSE06-D3(BJ)": 1.43, "rev-vdW-DF2": 1.32, "RPBE": 1.41, "ωB97M-V": 1.43}, {"member": "2, (*O)SiF₃, bond to *O (a back bond)", "note": "Its own record lists a doubt.", "r²SCAN+rVV10": 1.17, "CCSD(T) on a cluster": 1.38, "HSE06-D3(BJ)": 1.26, "rev-vdW-DF2": 1.16, "RPBE": 1.2, "ωB97M-V": 1.26}], "agreement": {"margin": 0.03, "all methods but CCSD(T) on a cluster and RPBE": {"on_each_member's_sign": {"agree": 3, "disagree": 0}, "on_each_pair's_order": {"agree": 2, "disagree": 0, "too_close_to_tell": 1}}, "all methods": {"on_each_member's_sign": {"agree": 3, "disagree": 0}, "on_each_pair's_order": {"agree": 2, "disagree": 1}}, "HSE06-D3(BJ) against r²SCAN+rVV10": {"on_each_member's_sign": {"agree": 3, "disagree": 0}, "on_each_pair's_order": {"agree": 2, "disagree": 0, "too_close_to_tell": 1}, "mean_difference": 0.07, "mean_absolute_difference_as_percent_of_the_mean_size": 5.4, "mean_absolute_difference_in_changes_between_members_as_percent_of_their_mean_size": 26.1}, "rev-vdW-DF2 against r²SCAN+rVV10": {"on_each_member's_sign": {"agree": 3, "disagree": 0}, "on_each_pair's_order": {"agree": 2, "disagree": 0, "too_close_to_tell": 1}, "mean_difference": -0.0367, "mean_absolute_difference_as_percent_of_the_mean_size": 2.8, "mean_absolute_difference_in_changes_between_members_as_percent_of_their_mean_size": 30.4}, "ωB97M-V against r²SCAN+rVV10": {"on_each_member's_sign": {"agree": 3, "disagree": 0}, "on_each_pair's_order": {"agree": 2, "disagree": 0, "too_close_to_tell": 1}, "mean_difference": 0.0667, "mean_absolute_difference_as_percent_of_the_mean_size": 5.1, "mean_absolute_difference_in_changes_between_members_as_percent_of_their_mean_size": 30.4}, "CCSD(T) on a cluster against r²SCAN+rVV10": {"on_each_member's_sign": {"agree": 3, "disagree": 0}, "on_each_pair's_order": {"agree": 2, "disagree": 0, "too_close_to_tell": 1}, "mean_difference": 0.167, "mean_absolute_difference_as_percent_of_the_mean_size": 12.8, "mean_absolute_difference_in_changes_between_members_as_percent_of_their_mean_size": 47.8}, "RPBE against r²SCAN+rVV10": {"on_each_member's_sign": {"agree": 3, "disagree": 0}, "on_each_pair's_order": {"agree": 2, "disagree": 1}, "mean_difference": 0.01, "mean_absolute_difference_as_percent_of_the_mean_size": 4.3, "mean_absolute_difference_in_changes_between_members_as_percent_of_their_mean_size": 60.9}}}, {"quantity": "the largest rise on the whole way from the reactants to the products, any desorption included, in eV", "methods_and_checks": ["Plane-wave PAW DFT on slabs in the DFT code, with no zero-point terms. A learned potential proposed the structures, r²SCAN+rVV10 converged them, and any other method is a single point on those. Where 17 saddles from the same search were set against experiments, mostly for small molecules on silicon and metals, r²SCAN+rVV10's energy from the gas was off by 0.38 eV on average (70% of their mean size), and too low in 16. Against seven measured activation energies of eliminations from silanes, halodisilanes and germanes in the gas, r²SCAN+rVV10 with zero-point terms was off by 0.18 eV on average (8%), and missed our mark on the changes between like reactions (0.28 eV off, or about 100% of their mean size). On those molecules ωB97M-V (7%) and CCSD(T) (5%) met our marks. The highest step of one atom's removal didn't predict the measured activation energies of eight whole etches of Si and SiO₂, and missed our mark. Three of those, all by halogens or their atoms, had a stage for which no path to a stable product was found, and the other five were off by 0.8 eV on average (about 80%). RPBE has no dispersion term, so can put a state that dispersion binds, as it does a large adsorbed molecule, far too high. The methods' agreement is therefore also counted without it. A value “on a cluster” is a hybrid's on the slab, corrected to the named method on a cluster that is cut from it, and so isn't independent of that hybrid's."], "members": [{"member": "0, (*O)₃SiF, bond to *O (a back bond)", "note": "Its own record lists a doubt. It counts from a form of the surface 0.24 eV below the prepared one.", "r²SCAN+rVV10": 1.4, "CCSD(T) on a cluster": 1.5, "HSE06-D3(BJ)": 1.43, "rev-vdW-DF2": 1.32, "RPBE": 1.33, "ωB97M-V": 1.42}, {"member": "1, (*O)₂SiF₂, bond to *O (a back bond)", "note": "Its own record lists a doubt.", "r²SCAN+rVV10": 1.34, "CCSD(T) on a cluster": 1.53, "HSE06-D3(BJ)": 1.43, "rev-vdW-DF2": 1.32, "RPBE": 1.41, "ωB97M-V": 1.43}, {"member": "2, (*O)SiF₃, bond to *O (a back bond)", "note": "Its own record lists a doubt.", "r²SCAN+rVV10": 1.17, "CCSD(T) on a cluster": 1.38, "HSE06-D3(BJ)": 1.26, "rev-vdW-DF2": 1.16, "RPBE": 1.2, "ωB97M-V": 1.26}], "agreement": {"margin": 0.03, "all methods but CCSD(T) on a cluster and RPBE": {"on_each_member's_sign": {"agree": 3, "disagree": 0}, "on_each_pair's_order": {"agree": 2, "disagree": 0, "too_close_to_tell": 1}}, "all methods": {"on_each_member's_sign": {"agree": 3, "disagree": 0}, "on_each_pair's_order": {"agree": 2, "disagree": 1}}, "HSE06-D3(BJ) against r²SCAN+rVV10": {"on_each_member's_sign": {"agree": 3, "disagree": 0}, "on_each_pair's_order": {"agree": 2, "disagree": 0, "too_close_to_tell": 1}, "mean_difference": 0.07, "mean_absolute_difference_as_percent_of_the_mean_size": 5.4, "mean_absolute_difference_in_changes_between_members_as_percent_of_their_mean_size": 26.1}, "rev-vdW-DF2 against r²SCAN+rVV10": {"on_each_member's_sign": {"agree": 3, "disagree": 0}, "on_each_pair's_order": {"agree": 2, "disagree": 0, "too_close_to_tell": 1}, "mean_difference": -0.0367, "mean_absolute_difference_as_percent_of_the_mean_size": 2.8, "mean_absolute_difference_in_changes_between_members_as_percent_of_their_mean_size": 30.4}, "ωB97M-V against r²SCAN+rVV10": {"on_each_member's_sign": {"agree": 3, "disagree": 0}, "on_each_pair's_order": {"agree": 2, "disagree": 0, "too_close_to_tell": 1}, "mean_difference": 0.0667, "mean_absolute_difference_as_percent_of_the_mean_size": 5.1, "mean_absolute_difference_in_changes_between_members_as_percent_of_their_mean_size": 30.4}, "CCSD(T) on a cluster against r²SCAN+rVV10": {"on_each_member's_sign": {"agree": 3, "disagree": 0}, "on_each_pair's_order": {"agree": 2, "disagree": 0, "too_close_to_tell": 1}, "mean_difference": 0.167, "mean_absolute_difference_as_percent_of_the_mean_size": 12.8, "mean_absolute_difference_in_changes_between_members_as_percent_of_their_mean_size": 47.8}, "RPBE against r²SCAN+rVV10": {"on_each_member's_sign": {"agree": 3, "disagree": 0}, "on_each_pair's_order": {"agree": 2, "disagree": 1}, "mean_difference": 0.01, "mean_absolute_difference_as_percent_of_the_mean_size": 4.3, "mean_absolute_difference_in_changes_between_members_as_percent_of_their_mean_size": 60.9}}}, {"quantity": "the saddle's energy from the gas, in eV", "methods_and_checks": ["Plane-wave PAW DFT on slabs in the DFT code, with no zero-point terms. A learned potential proposed the structures, r²SCAN+rVV10 converged them, and any other method is a single point on those. Where 17 saddles from the same search were set against experiments, mostly for small molecules on silicon and metals, r²SCAN+rVV10's energy from the gas was off by 0.38 eV on average (70% of their mean size), and too low in 16. Against seven measured activation energies of eliminations from silanes, halodisilanes and germanes in the gas, r²SCAN+rVV10 with zero-point terms was off by 0.18 eV on average (8%), and missed our mark on the changes between like reactions (0.28 eV off, or about 100% of their mean size). On those molecules ωB97M-V (7%) and CCSD(T) (5%) met our marks. The highest step of one atom's removal didn't predict the measured activation energies of eight whole etches of Si and SiO₂, and missed our mark. Three of those, all by halogens or their atoms, had a stage for which no path to a stable product was found, and the other five were off by 0.8 eV on average (about 80%). RPBE has no dispersion term, so can put a state that dispersion binds, as it does a large adsorbed molecule, far too high. The methods' agreement is therefore also counted without it. A value “on a cluster” is a hybrid's on the slab, corrected to the named method on a cluster that is cut from it, and so isn't independent of that hybrid's."], "members": [{"member": "0, (*O)₃SiF, bond to *O (a back bond)", "note": "Its own record lists a doubt. It counts from a form of the surface 0.24 eV below the prepared one.", "r²SCAN+rVV10": 0.75, "CCSD(T) on a cluster": 1.0, "HSE06-D3(BJ)": 0.9, "rev-vdW-DF2": 0.79, "RPBE": 1.16, "ωB97M-V": 0.88}, {"member": "1, (*O)₂SiF₂, bond to *O (a back bond)", "note": "Its own record lists a doubt.", "r²SCAN+rVV10": 0.67, "CCSD(T) on a cluster": 0.94, "HSE06-D3(BJ)": 0.83, "rev-vdW-DF2": 0.71, "RPBE": 1.13, "ωB97M-V": 0.82}, {"member": "2, (*O)SiF₃, bond to *O (a back bond)", "note": "Its own record lists a doubt.", "r²SCAN+rVV10": 0.52, "CCSD(T) on a cluster": 0.81, "HSE06-D3(BJ)": 0.68, "rev-vdW-DF2": 0.58, "RPBE": 0.96, "ωB97M-V": 0.68}], "agreement": {"margin": 0.03, "all methods but CCSD(T) on a cluster and RPBE": {"on_each_member's_sign": {"agree": 3, "disagree": 0}, "on_each_pair's_order": {"agree": 3, "disagree": 0}}, "all methods": {"on_each_member's_sign": {"agree": 3, "disagree": 0}, "on_each_pair's_order": {"agree": 2, "disagree": 0, "too_close_to_tell": 1}}, "HSE06-D3(BJ) against r²SCAN+rVV10": {"on_each_member's_sign": {"agree": 3, "disagree": 0}, "on_each_pair's_order": {"agree": 3, "disagree": 0}, "mean_difference": 0.157, "mean_absolute_difference_as_percent_of_the_mean_size": 24.2, "mean_absolute_difference_in_changes_between_members_as_percent_of_their_mean_size": 4.3}, "rev-vdW-DF2 against r²SCAN+rVV10": {"on_each_member's_sign": {"agree": 3, "disagree": 0}, "on_each_pair's_order": {"agree": 3, "disagree": 0}, "mean_difference": 0.0467, "mean_absolute_difference_as_percent_of_the_mean_size": 7.2, "mean_absolute_difference_in_changes_between_members_as_percent_of_their_mean_size": 8.7}, "ωB97M-V against r²SCAN+rVV10": {"on_each_member's_sign": {"agree": 3, "disagree": 0}, "on_each_pair's_order": {"agree": 3, "disagree": 0}, "mean_difference": 0.147, "mean_absolute_difference_as_percent_of_the_mean_size": 22.7, "mean_absolute_difference_in_changes_between_members_as_percent_of_their_mean_size": 13.0}, "CCSD(T) on a cluster against r²SCAN+rVV10": {"on_each_member's_sign": {"agree": 3, "disagree": 0}, "on_each_pair's_order": {"agree": 3, "disagree": 0}, "mean_difference": 0.27, "mean_absolute_difference_as_percent_of_the_mean_size": 41.8, "mean_absolute_difference_in_changes_between_members_as_percent_of_their_mean_size": 17.4}, "RPBE against r²SCAN+rVV10": {"on_each_member's_sign": {"agree": 3, "disagree": 0}, "on_each_pair's_order": {"agree": 2, "disagree": 0, "too_close_to_tell": 1}, "mean_difference": 0.437, "mean_absolute_difference_as_percent_of_the_mean_size": 67.5, "mean_absolute_difference_in_changes_between_members_as_percent_of_their_mean_size": 21.7}}}, {"quantity": "the adsorption energy, in eV", "methods_and_checks": ["Plane-wave PAW DFT on slabs in the DFT code, with no zero-point terms. A learned potential proposed the structures, r²SCAN+rVV10 converged them, and any other method is a single point on those. Where 17 saddles from the same search were set against experiments, mostly for small molecules on silicon and metals, r²SCAN+rVV10's energy from the gas was off by 0.38 eV on average (70% of their mean size), and too low in 16. Against seven measured activation energies of eliminations from silanes, halodisilanes and germanes in the gas, r²SCAN+rVV10 with zero-point terms was off by 0.18 eV on average (8%), and missed our mark on the changes between like reactions (0.28 eV off, or about 100% of their mean size). On those molecules ωB97M-V (7%) and CCSD(T) (5%) met our marks. The highest step of one atom's removal didn't predict the measured activation energies of eight whole etches of Si and SiO₂, and missed our mark. Three of those, all by halogens or their atoms, had a stage for which no path to a stable product was found, and the other five were off by 0.8 eV on average (about 80%). RPBE has no dispersion term, so can put a state that dispersion binds, as it does a large adsorbed molecule, far too high. The methods' agreement is therefore also counted without it. A value “on a cluster” is a hybrid's on the slab, corrected to the named method on a cluster that is cut from it, and so isn't independent of that hybrid's."], "members": [{"member": "0, (*O)₃SiF, bond to *O (a back bond)", "note": "Its own record lists a doubt. It counts from a form of the surface 0.24 eV below the prepared one.", "r²SCAN+rVV10": -0.65, "CCSD(T) on a cluster": -0.5, "HSE06-D3(BJ)": -0.53, "rev-vdW-DF2": -0.53, "RPBE": -0.17, "ωB97M-V": -0.53}, {"member": "1, (*O)₂SiF₂, bond to *O (a back bond)", "note": "Its own record lists a doubt.", "r²SCAN+rVV10": -0.68, "CCSD(T) on a cluster": -0.59, "HSE06-D3(BJ)": -0.61, "rev-vdW-DF2": -0.61, "RPBE": -0.28, "ωB97M-V": -0.6}, {"member": "2, (*O)SiF₃, bond to *O (a back bond)", "note": "Its own record lists a doubt.", "r²SCAN+rVV10": -0.65, "CCSD(T) on a cluster": -0.56, "HSE06-D3(BJ)": -0.58, "rev-vdW-DF2": -0.58, "RPBE": -0.23, "ωB97M-V": -0.58}], "agreement": {"margin": 0.03, "all methods but CCSD(T) on a cluster and RPBE": {"on_each_member's_sign": {"agree": 3, "disagree": 0}, "on_each_pair's_order": {"agree": 0, "disagree": 0, "too_close_to_tell": 3}}, "all methods": {"on_each_member's_sign": {"agree": 3, "disagree": 0}, "on_each_pair's_order": {"agree": 0, "disagree": 0, "too_close_to_tell": 3}}, "HSE06-D3(BJ) against r²SCAN+rVV10": {"on_each_member's_sign": {"agree": 3, "disagree": 0}, "on_each_pair's_order": {"agree": 0, "disagree": 0, "too_close_to_tell": 3}, "mean_difference": 0.0867, "mean_absolute_difference_as_percent_of_the_mean_size": 13.1, "mean_absolute_difference_in_changes_between_members_as_percent_of_their_mean_size": null}, "rev-vdW-DF2 against r²SCAN+rVV10": {"on_each_member's_sign": {"agree": 3, "disagree": 0}, "on_each_pair's_order": {"agree": 0, "disagree": 0, "too_close_to_tell": 3}, "mean_difference": 0.0867, "mean_absolute_difference_as_percent_of_the_mean_size": 13.1, "mean_absolute_difference_in_changes_between_members_as_percent_of_their_mean_size": null}, "ωB97M-V against r²SCAN+rVV10": {"on_each_member's_sign": {"agree": 3, "disagree": 0}, "on_each_pair's_order": {"agree": 0, "disagree": 0, "too_close_to_tell": 3}, "mean_difference": 0.09, "mean_absolute_difference_as_percent_of_the_mean_size": 13.6, "mean_absolute_difference_in_changes_between_members_as_percent_of_their_mean_size": null}, "CCSD(T) on a cluster against r²SCAN+rVV10": {"on_each_member's_sign": {"agree": 3, "disagree": 0}, "on_each_pair's_order": {"agree": 0, "disagree": 0, "too_close_to_tell": 3}, "mean_difference": 0.11, "mean_absolute_difference_as_percent_of_the_mean_size": 16.7, "mean_absolute_difference_in_changes_between_members_as_percent_of_their_mean_size": null}, "RPBE against r²SCAN+rVV10": {"on_each_member's_sign": {"agree": 3, "disagree": 0}, "on_each_pair's_order": {"agree": 0, "disagree": 0, "too_close_to_tell": 3}, "mean_difference": 0.433, "mean_absolute_difference_as_percent_of_the_mean_size": 65.7, "mean_absolute_difference_in_changes_between_members_as_percent_of_their_mean_size": null}}}, {"quantity": "the reaction energy, in eV", "methods_and_checks": ["Plane-wave PAW DFT on slabs in the DFT code, with no zero-point terms. A learned potential proposed the structures, r²SCAN+rVV10 converged them, and any other method is a single point on those. Where 17 saddles from the same search were set against experiments, mostly for small molecules on silicon and metals, r²SCAN+rVV10's energy from the gas was off by 0.38 eV on average (70% of their mean size), and too low in 16. Against seven measured activation energies of eliminations from silanes, halodisilanes and germanes in the gas, r²SCAN+rVV10 with zero-point terms was off by 0.18 eV on average (8%), and missed our mark on the changes between like reactions (0.28 eV off, or about 100% of their mean size). On those molecules ωB97M-V (7%) and CCSD(T) (5%) met our marks. The highest step of one atom's removal didn't predict the measured activation energies of eight whole etches of Si and SiO₂, and missed our mark. Three of those, all by halogens or their atoms, had a stage for which no path to a stable product was found, and the other five were off by 0.8 eV on average (about 80%). RPBE has no dispersion term, so can put a state that dispersion binds, as it does a large adsorbed molecule, far too high. The methods' agreement is therefore also counted without it. A value “on a cluster” is a hybrid's on the slab, corrected to the named method on a cluster that is cut from it, and so isn't independent of that hybrid's."], "members": [{"member": "0, (*O)₃SiF, bond to *O (a back bond)", "note": "Its own record lists a doubt. It counts from a form of the surface 0.24 eV below the prepared one.", "r²SCAN+rVV10": -1.38, "CCSD(T) on a cluster": -1.32, "HSE06-D3(BJ)": -1.3, "rev-vdW-DF2": -1.3, "RPBE": -1.24, "ωB97M-V": -1.32}, {"member": "1, (*O)₂SiF₂, bond to *O (a back bond)", "note": "Its own record lists a doubt.", "r²SCAN+rVV10": -0.69, "CCSD(T) on a cluster": -0.6, "HSE06-D3(BJ)": -0.58, "rev-vdW-DF2": -0.62, "RPBE": -0.48, "ωB97M-V": -0.62}, {"member": "2, (*O)SiF₃, bond to *O (a back bond)", "note": "Its own record lists a doubt. It's to the lowest product found. The path's own is -0.01 eV in r²SCAN+rVV10.", "r²SCAN+rVV10": -0.21, "CCSD(T) on a cluster": -0.16, "HSE06-D3(BJ)": -0.16, "rev-vdW-DF2": -0.26, "RPBE": -0.47, "ωB97M-V": -0.16}], "agreement": {"margin": 0.03, "all methods but CCSD(T) on a cluster and RPBE": {"on_each_member's_sign": {"agree": 3, "disagree": 0}, "on_each_pair's_order": {"agree": 3, "disagree": 0}}, "all methods": {"on_each_member's_sign": {"agree": 3, "disagree": 0}, "on_each_pair's_order": {"agree": 2, "disagree": 0, "too_close_to_tell": 1}}, "HSE06-D3(BJ) against r²SCAN+rVV10": {"on_each_member's_sign": {"agree": 3, "disagree": 0}, "on_each_pair's_order": {"agree": 3, "disagree": 0}, "mean_difference": 0.08, "mean_absolute_difference_as_percent_of_the_mean_size": 10.5, "mean_absolute_difference_in_changes_between_members_as_percent_of_their_mean_size": 5.1}, "rev-vdW-DF2 against r²SCAN+rVV10": {"on_each_member's_sign": {"agree": 3, "disagree": 0}, "on_each_pair's_order": {"agree": 3, "disagree": 0}, "mean_difference": 0.0333, "mean_absolute_difference_as_percent_of_the_mean_size": 8.8, "mean_absolute_difference_in_changes_between_members_as_percent_of_their_mean_size": 11.1}, "ωB97M-V against r²SCAN+rVV10": {"on_each_member's_sign": {"agree": 3, "disagree": 0}, "on_each_pair's_order": {"agree": 3, "disagree": 0}, "mean_difference": 0.06, "mean_absolute_difference_as_percent_of_the_mean_size": 7.9, "mean_absolute_difference_in_changes_between_members_as_percent_of_their_mean_size": 1.7}, "CCSD(T) on a cluster against r²SCAN+rVV10": {"on_each_member's_sign": {"agree": 3, "disagree": 0}, "on_each_pair's_order": {"agree": 3, "disagree": 0}, "mean_difference": 0.0667, "mean_absolute_difference_as_percent_of_the_mean_size": 8.8, "mean_absolute_difference_in_changes_between_members_as_percent_of_their_mean_size": 3.4}, "RPBE against r²SCAN+rVV10": {"on_each_member's_sign": {"agree": 3, "disagree": 0}, "on_each_pair's_order": {"agree": 2, "disagree": 0, "too_close_to_tell": 1}, "mean_difference": 0.03, "mean_absolute_difference_as_percent_of_the_mean_size": 26.8, "mean_absolute_difference_in_changes_between_members_as_percent_of_their_mean_size": 40.2}}}]}